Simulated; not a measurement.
{"formula": "BaSrTi2OSe2F2", "space_group": "I4mm", "property": "band gap", "method": {"name": "HSE06, without phonons or spin–orbit coupling", "program": "dft", "known_error": "In our tests on seven magnetic oxides of Ti or V, HSE06's gap was 0.9 to 2.2 eV wider than the measured one."}, "notes": ["HSE06 can hold up moments and open a false gap in a compound that is really a metal, as many with one d electron or a mixed valence are.", "Coordinates of k are in the reciprocal axes of the conventional cell.", "The remaining notes are on the crystal's structure and ground state.", "Without a U, r²SCAN can turn an insulating oxide or halide with moments into a metal.", "r²SCAN can give a metal moments that are too large, or that the real one lacks, and can choose the wrong order."], "values": {"band_gap_eV": 0.47, "gap_type": "indirect", "valence_top_at": "zone-boundary point k = (0.5, 0, 0.5)", "conduction_bottom_at": "zone-boundary point k = (0, 0, 1)", "least_direct_gap_eV": 1.48, "least_direct_gap_at": "zone-boundary point k = (0.5, 0, 0.5)"}, "structure": {"cell": {"a": 4.162, "c": 19.319}, "sites": [["Ba", "2a", 0, 0, 0], ["Sr", "2a", 0, 0, 0.3462], ["Ti", "4b", 0, 0.5, 0.1766], ["O", "2a", 0, 0, 0.1775], ["Se", "2a", 0, 0, 0.5847], ["Se", "2a", 0, 0, 0.769], ["F", "4b", 0, 0.5, 0.4171]], "relaxed_in": "r²SCAN", "starting_structure": "a calculated one from the Open Quantum Materials Database"}, "ground_state": {"method": "r²SCAN", "program": "dft", "energy_above_hull_meV_per_atom": 70, "band_gap_eV": 0.0, "magnetic_order": "antiferromagnetic"}, "run_times": {"this_property": ["HSE06 single point with band energies, 3 runs (9 atoms, 147 k-points, spin-polarised): from 43 s (bands at 7 k-points) to 66 s (bands at 3 k-points) on 16 vCPUs (AMD EPYC), summing to 2.6 min.", "PBEsol+U single point, 2 runs (9 atoms, 25 k-points, spin-polarised): 10 to 14 s each on 4 vCPUs (AMD EPYC).", "PBEsol+U search for the lowest filling of the orbitals (9 atoms, 25 k-points, spin-polarised, light settings): 25 s on 4 vCPUs (AMD EPYC).", "Together these used 45 vCPU-minutes."]}}